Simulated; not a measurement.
{"formula": "Li9SrCd3", "space_group": "C2/m", "property": "plasma frequency and Fermi velocity", "method": {"name": "r²SCAN", "program": "The DFT code and BoltzTraP2 26.3.1", "known_error": "In our tests on 28 metals, its plasma frequencies missed the measured ones by 13% in the median and were mostly too high, most of all in the magnets Fe and FeSn, at 1.7 and 2.6 times the measured."}, "notes": ["BoltzTraP2 interpolated the bands from 4599 irreducible k-points. The sums over the Fermi surface are at 300 K, without spin–orbit coupling. The plasma frequency is Drude's, unscreened. All electrons are taken to have one mean free path λ, which isn't calculated. Correlations that make electrons heavier are left out.", "These are the figures of the magnetic order that is given, and can change much with that order.", "The remaining notes are on the crystal's structure and ground state.", "r²SCAN can give a metal moments that are too large, or that the real one lacks, and can choose the wrong order."], "caution": "The crystal's structure or ground state is in some doubt; see the notes after the results.", "structure": {"cell": {"a": 5.743, "b": 14.008, "c": 7.659, "beta": 111.08}, "sites": [["Li", "2a", 0, 0, 0], ["Li", "8j", 0.1176, 0.1145, 0.7279], ["Li", "8j", 0.1578, 0.322, 0.8476], ["Sr", "2d", 0, 0.5, 0.5], ["Cd", "2b", 0, 0.5, 0], ["Cd", "4f", 0.25, 0.25, 0.5]], "relaxed_in": "r²SCAN", "starting_structure": "a calculated one from the Alexandria database"}, "values": {"plasma_frequency_eV": 4.15, "rms_fermi_velocity_1e5_m_per_s": 6.23, "resistivity_times_mean_free_path_1e-16_ohm_m2": 19.3, "lowest_plasma_frequency_eV": 3.7, "highest_plasma_frequency_eV": 4.84, "resistivity_times_mean_free_path_along_best_axis_1e-16_ohm_m2": 15.8, "resistivity_times_mean_free_path_along_worst_axis_1e-16_ohm_m2": 22.6, "spin_polarisation_of_current_percent": 26}, "ground_state": {"method": "r²SCAN", "program": "dft", "energy_above_hull_meV_per_atom": 11, "magnetic_order": "ferromagnetic", "kind_of_order_is_decided_in_this_method": false}, "notes_on_the_results": {"notes": ["The plasma frequency is 4.84 eV along a, 3.82 normal to the ab plane and 3.70 along b, with a root mean square of 4.15.", "The resistivity times λ is 15.8 × 10⁻¹⁶ Ω m² at 4° from a, 21.0 at 4° from the normal to the ab plane and 22.6 along b, with a harmonic mean of 19.3.", "The mean plasma frequency is 2.53 eV for the spin of the positive moments and 3.29 eV for the spin of the negative moments, which add in squares. In these sums the two spins have 0.13 and 0.25 states per eV and atom, with root-mean-square velocities of 6.46 and 6.10 × 10⁵ m/s. With one relaxation time, the current's spin polarisation is 26%, in favour of the spin of the negative moments.", "The remaining notes are on the crystal's structure and ground state.", "The magnetic order is undecided, since no order with opposed spins was tried."]}, "run_times": {"this_property": ["r²SCAN single point with band energies, 13 runs (13 atoms, 375 k-points, spin-polarised): from 67 s (bands at 97 k-points) to 4.6 min (bands at 223 k-points) on 16 vCPUs (Intel Xeon), summing to 25 min.", "BoltzTraP2, band interpolation and Boltzmann transport, 4 runs (13 atoms): from 7 s (12 bands, 97 irreducible k-points) to 17 s (14 bands, 1,646 irreducible k-points) on 4 vCPUs (Intel Xeon), summing to 40 s.", "BoltzTraP2, band interpolation and Boltzmann transport (13 atoms, 14 bands, 4,599 irreducible k-points): 51 s on 32 vCPUs (AMD EPYC).", "Together these used 7.3 vCPU-hours."]}}